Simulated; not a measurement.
{"formula": "NaBaCeCl6", "space_group": "P-31c", "property": "band gap", "method": {"name": "HSE06, without phonons or spin–orbit coupling", "program": "dft", "known_error": "We have no test on such magnets, and in our tests on 44 magnetic insulators of 3d metals HSE06 missed the measured gap by 0.7 eV on average."}, "notes": ["The remaining notes are on the crystal's structure and ground state.", "r²SCAN+U can choose the wrong magnetic order, or give one to a crystal that really has none."], "caution": "The crystal's structure or ground state is in some doubt; see the notes after the results.", "structure": {"cell": {"a": 7.149, "c": 13.286}, "sites": [["Na", "2c", "1/3", "2/3", 0.25], ["Ba", "2b", 0, 0, 0], ["Ce", "2d", "2/3", "1/3", 0.25], ["Cl", "12i", 0.0026, 0.356, 0.6332]], "relaxed_in": "r²SCAN+U (U = 1 eV on Ce)", "starting_structure": "a calculated one from the Alexandria database"}, "values": {"band_gap_eV": 4.84, "gap_type": "direct", "valence_top_at": "M", "conduction_bottom_at": "M", "least_direct_gap_eV": 4.84, "sizes_of_the_largest_moments_within_atomic_spheres_μB": {"Ce": 0.98}}, "ground_state": {"method": "r²SCAN+U", "program": "dft", "energy_above_hull_meV_per_atom": 55, "band_gap_eV": 2.16, "magnetic_order": "ferromagnetic", "kind_of_order_is_decided_in_this_method": false}, "notes_on_the_results": {"notes": ["Both edges belong to the majority spin.", "The remaining notes are on the crystal's structure and ground state.", "The magnetic order is undecided, since the lowest states are too close to rank with confidence. The spins lie 7.1 Å or more apart and hardly couple, so they would be paramagnetic at all but the lowest temperatures."]}, "run_times": {"this_property": ["HSE06 single point with band energies (18 atoms, 18 k-points, bands at 2 k-points, spin-polarised): 4.7 min on 16 vCPUs (Intel Xeon)."]}}